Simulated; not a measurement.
{"film": "hydrogenated amorphous carbon (a-C:H) with 36% H", "gas": "NH₃", "method": "Plane-wave PAW DFT in VASP 6.6.1, at Γ, in fixed periodic cells with one neutral molecule or atom of the gas. The learned potential PET-MAD-S 1.6, with D3, proposed the sites and paths, and chose the optimiser's steps. Any structure here was then relaxed on r²SCAN+rVV10's own forces, with a cutoff of 400 eV and VASP's standard PAW datasets for most non-metals. Those settings also gave the vibrations, and leave multiple bonds such as N₂'s about 1% too long. Energies are single points at those structures, with more accurate datasets and a cutoff of 600 eV, in r²SCAN+rVV10, rev-vdW-DF2, PBE0-D3(BJ) and r²SCAN. The last lacks long-range dispersion, and any of them may prefer another site or path than the first's. Spin is assumed to be absent. Energies have no zero-point or thermal term, unless they say so.", "cells": "The film is modelled by 5 periodic cells, with no surface, which were chosen from 12 for a low energy and a wide gap. Each was built from chosen groups, with no dangling bond, by Wooten, Winer and Weaire's bond switching on our own rough springs, at a chosen 1.75 g/cm³, so its chemistry is assumed, and a deposited film has more defects. The learned potential PET-MAD-S 1.6 then relaxed each, with or without a brief anneal, and kept whichever of 20 or more local disturbances lowered it, and r²SCAN+rVV10 relaxed it to zero stress. This case tried 5 of them, with their atoms relaxed again in VASP.", "check_against_measurements": "This case has no verdict of its own. r²SCAN+rVV10's medians, with zero-point energy, were compared with measurements by marks that were set beforehand. Plain, melt-quenched amorphous SiO₂ passes, against silica glass. For He, Ne, H₂, O₂, Ar and N₂ the barriers to diffusion are off by 0.11 eV (14%) on average, and the permeabilities, at 200 to 1,000 °C, by a factor of 5. With Kr too, the permeabilities' activation energies are off by 0.16 eV (19%). Ar's barriers are too high, and O₂'s and N₂'s too low. SiO₂ of ordinary density that was built by bond switching is too open: its permeabilities are about 30 times too high, and their activation energies just miss their mark of 25%. A looser set of four barriers to diffusion, whose real films may differ from these cells, is off by 44%, and misses its mark of 35%. He's in amorphous ZrSiO₄ is within 1%, and water's is too low by under 10% in SiO₂ and by about a quarter in porous SiCOH, but H₂'s in hydrogenated carbon is six times too high. Against membranes that probably have pores or defects, with no mark, the activation energies of He and H₂ in SiC:H are six to eight times too high, and in the most methylated SiCOH, He's is about 20% too high and CO₂'s a third of the measured one. So a deposited film may pass a gas far more easily than these cells do.", "known_errors": "These are of the barrier to permeation in r²SCAN+rVV10, with percentages of the values' mean size. A case's cells scatter by 0.42 eV (37%) on average, as a standard deviation, so a median of five is itself rough. In cells of 22 films, nearly all of light elements, eight k-points or single points in a second code (our DFT code) each moved it by under 0.01 eV (under 1%) on average. Relaxing at the final settings moved it by 0.02 eV (1%), mostly through one cell that fell by a fifth. In the learned potential, eight copies of the cell with one molecule lowered it by 0.04 eV (3%) on average, and by up to 0.12 eV, in the 20 that converged. A harder search from another seed gave the same value, to 0.03 eV, in 24 of 28 cells, a lower one in two, a higher one in one, and no path in one. ", "film_alone": {"atoms_in_a_cell": {"C": 96, "H": 54}, "density_g_per_cm3": 1.79, "median_gap_at_Γ_eV": {"r²SCAN+rVV10": 2.04, "rev-vdW-DF2": 1.89, "PBE0-D3(BJ)": 3.52, "r²SCAN": 2.05}}, "definitions": "A cell's path is the lowest that was found on which the gas can go on without end, in any one direction, through the periodic film. A window is a narrow place between two voids, and a top is a maximum of the energy along a path. The barrier to permeation is the highest top's energy minus the free gas's, and is negative where the whole path lies below that. The barrier to diffusion is that top's energy minus the cell's lowest site's, for a gas that has come to equilibrium among the sites. The gas has to stay whole, with no new covalent bond, though it may bind to a metal's ion, and H₂O, NH₃, HF and H₂ to any cation. Nothing here includes pinholes, cracks, grain boundaries, pores wider than a cell or transport after a reaction, any of which can carry far more in a real film. The potential searched the windows, dropping any hop in which the gas reacts, and it alone shows that a path joins up. DFT converged those of its tops that could be the highest, and their rivals, and then relaxed to both sides of the highest. A ring is a loop of the film's bonds at that top. The gas is followed in straight lines from the top to the minima on both sides, and may cross the smallest ring well before or after the top, which counts only if that ring is still whole. A larger ring is also named if one was found around the gas at the top. A top's lowest vibration is taken for the one along the path, and is left out. The gas's vibrations are harmonic, with the film held. One whose force constant is negative or under 0.05 eV/Å² is listed as soft, and is raised to that wherever it's used. The film's strain energy is that of its atoms as they stand, with the gas taken away, minus the relaxed film's. Two of the film's atoms count as bonded up to 0.33 Å beyond their covalent radii's sum, but not a metal to a metal, Si or Ge, nor two cations that only share an edge. A bond is listed as broken or made only if their distance also changes by more than 0.5 Å.", "cells_with_a_value": 5, "doubts": ["Some of these results are doubtful; see the notes after them."], "median_barrier_to_permeation_eV": {"r²SCAN+rVV10": 1.53, "rev-vdW-DF2": 1.63, "PBE0-D3(BJ)": 1.51, "r²SCAN": 1.81}, "methods_with_dispersion_agree_on_that": {"on_the_sign": true, "spread_eV": 0.12, "as_a_percent_of_r²SCAN+rVV10's": 8}, "median_barrier_to_diffusion_eV": {"r²SCAN+rVV10": 1.88, "rev-vdW-DF2": 1.97, "PBE0-D3(BJ)": 1.78, "r²SCAN": 1.88}, "r²SCAN+rVV10's_medians_with_the_gas's_zero-point_energy_eV": {"permeation": 1.65, "diffusion": 1.93}, "rough_permeability": {"about": "By transition-state theory at each cell's highest top alone: (kT/h) × (q_top/q_gas) × exp(−E/kT) × L²/(3V) ÷ RT. E is the barrier to permeation with no zero-point energy, L the path's repeat and V the cell's volume. q_top is the partition function of the gas's vibrations there, less the lowest, and q_gas the free ideal gas's in a unit volume, both from the bottoms of their wells. Every method takes r²SCAN+rVV10's vibrations. For a dilute gas, the flux through a film is this times the difference in pressure, divided by the thickness. It leaves out other paths and tops, tunnelling, the film's own motion and any change in the film on heating. It's therefore uncertain by a power of ten at best, and by many where the barrier is high, the film is cold or the cells differ. At 25 °C the median cell's lowest site would be half full at about 1e4 Pa, above which the gas isn't dilute and this may not hold.", "median_log10_of_mol_per_m_s_Pa": {"25 °C": {"r²SCAN+rVV10": -43.0, "rev-vdW-DF2": -44.6, "PBE0-D3(BJ)": -42.6, "r²SCAN": -47.7}, "200 °C": {"r²SCAN+rVV10": -32.8, "rev-vdW-DF2": -33.8, "PBE0-D3(BJ)": -32.6, "r²SCAN": -35.8}, "400 °C": {"r²SCAN+rVV10": -27.6, "rev-vdW-DF2": -28.3, "PBE0-D3(BJ)": -27.4, "r²SCAN": -29.7}}, "r²SCAN+rVV10's_in_each_cell": {"25 °C": [-47.8, -36.4, -58.2, -43.0, -38.8], "200 °C": [-36.0, -28.6, -42.7, -32.8, -30.1], "400 °C": [-29.9, -24.6, -34.8, -27.6, -25.6]}}, "by_cell": {"cell 1": {"search": "The potential tried 72 windows and relaxed 36 hops among 21 sites, in 31,412 force calls. The path repeats after 10.3 Å. DFT was run at 1 of its 5 tops, and at 4 of rival paths.", "highest_top": {"energy_above_the_free_gas_eV": {"r²SCAN+rVV10": 1.79, "rev-vdW-DF2": 1.87, "PBE0-D3(BJ)": 1.78, "r²SCAN": 2.08}, "r²SCAN+rVV10": {"it_is": "a converged saddle", "zero-point_energy_above_the_free_gas's_eV": 0.13, "gas's_wavenumbers_per_cm": [260, 310, 340, 440, 620, 1180, 1630, 1660, 3420, 3510, 3620], "gas's_bonds_Å": [1.007, 1.02, 1.02], "nearest_contacts_Å": "H···H 1.67, H···C 1.86, N···H 1.88, H···H 1.89, H···H 1.92, H···C 2.29", "gas's_Bader_charge": -0.01, "from_its_centre_to_the_untouched_film's_nearest_atom_Å": 1.54, "film's_largest_move_Å": "H 0.73", "film's_strain_energy_eV": 0.8, "film's_bonds_changed": "none", "gas's_atoms_from_its_centre_Å": "N 0.00 0.00 0.07; H 0.86 0.32 -0.38; H -0.14 -0.93 -0.31; H -0.74 0.57 -0.32", "film's_atoms_within_4_Å_of_that_centre": "H 0.25 1.00 1.64; H 1.03 -1.49 1.10; H -0.80 2.00 0.54; H -1.71 -0.19 1.62; C 2.03 -1.09 1.02; H -2.15 -0.16 -1.35; C -1.60 0.55 -1.97; C -0.42 0.09 -2.69; H 0.77 2.81 -0.59; C 0.41 1.23 2.69; C 0.21 -1.12 -2.82; C 2.74 -1.37 -0.07; C -1.75 2.49 0.70; C 0.90 -2.76 -1.24; C -0.06 -2.36 -2.10; C -2.01 0.49 2.42; H -0.54 -1.82 2.57; C -1.83 1.88 -1.85; C 2.50 -0.42 2.26; C 2.33 -2.27 -1.24; C 0.37 1.09 -3.36; H -2.90 -2.02 -0.42; C -2.45 1.84 1.87; C 1.88 0.87 2.94; C -0.82 0.67 3.46; C -2.57 2.51 -0.65; H 0.35 2.32 2.80; H 0.98 -3.25 1.59; H 0.72 -3.63 -0.63; H 3.76 -1.00 -0.09; H 2.46 1.73 2.56"}}, "barrier_to_diffusion_eV": {"r²SCAN+rVV10": 2.19, "rev-vdW-DF2": 2.14, "PBE0-D3(BJ)": 2.11, "r²SCAN": 2.19}, "the_step_across_that_top_in_r²SCAN+rVV10": {"gas's_move_Å": 4.8, "film's_largest_move_Å": 0.9, "smallest_ring_found_that_the_gas_passes_through": "C₁₇", "top_above_the_minima_on_its_two_sides,_at_the_relaxations'_settings_eV": [1.6, 1.29]}}, "cell 2": {"search": "The potential tried 73 windows and relaxed 46 hops among 32 sites, in 39,076 force calls. The path repeats after 18.3 Å. DFT was run at 1 of its 7 tops, and at 3 of rival paths.", "highest_top": {"energy_above_the_free_gas_eV": {"r²SCAN+rVV10": 1.14, "rev-vdW-DF2": 1.33, "PBE0-D3(BJ)": 1.09, "r²SCAN": 1.4}, "r²SCAN+rVV10": {"it_is": "a converged saddle", "zero-point_energy_above_the_free_gas's_eV": 0.13, "gas's_wavenumbers_per_cm": [190, 320, 350, 520, 550, 1140, 1650, 1670, 3490, 3610, 3630], "gas's_bonds_Å": [1.01, 1.013, 1.016], "nearest_contacts_Å": "H···H 1.65, H···H 1.70, H···H 1.72, H···H 1.91, H···H 1.96, H···H 2.01", "gas's_Bader_charge": 0.0, "from_its_centre_to_the_untouched_film's_nearest_atom_Å": 1.77, "film's_largest_move_Å": "H 0.42", "film's_strain_energy_eV": 0.35, "film's_bonds_changed": "none", "gas's_atoms_from_its_centre_Å": "N -0.06 0.04 -0.03; H -0.34 -0.82 0.43; H 0.61 -0.22 -0.74; H 0.50 0.54 0.66", "film's_atoms_within_4_Å_of_that_centre": "H -0.85 0.92 1.62; H 1.60 -1.41 0.46; H 0.08 -1.60 -1.50; H -1.24 1.87 -0.33; H 1.06 2.01 -0.42; H 0.31 0.57 -2.24; H 0.20 -0.12 2.60; C -0.51 0.71 2.62; C 0.67 -2.47 -1.24; C 1.58 -2.39 -0.02; C 0.59 2.50 -1.27; H -0.27 -2.04 2.03; C -0.89 2.75 -0.87; C 0.78 1.51 -2.54; H -1.58 0.93 -2.66; H -1.99 -2.33 -1.29; H -1.82 -2.80 0.42; H 1.69 -1.00 -2.75; H 1.00 2.23 2.42; C -1.70 -3.15 -0.61; H 1.28 -2.68 -2.12; C 0.41 -2.87 2.25; C 0.18 1.99 3.10; H -0.90 3.60 -0.19; C -0.29 -3.60 -0.99; C 1.08 -3.48 1.00; C -1.78 0.34 3.40; H -1.26 3.13 2.01; C 2.11 1.02 -3.18; H -3.18 1.29 1.97; C -1.55 1.95 -3.10"}}, "barrier_to_diffusion_eV": {"r²SCAN+rVV10": 1.66, "rev-vdW-DF2": 1.79, "PBE0-D3(BJ)": 1.55, "r²SCAN": 1.65}, "the_step_across_that_top_in_r²SCAN+rVV10": {"gas's_move_Å": 4.3, "film's_largest_move_Å": 0.4, "smallest_ring_found_that_the_gas_passes_through": "our search found none, but can miss a large one", "top_above_the_minima_on_its_two_sides,_at_the_relaxations'_settings_eV": [1.08, 1.1]}}, "cell 3": {"search": "The potential tried 71 windows and relaxed 18 hops among 19 sites, in 18,813 force calls. The path repeats after 10.3 Å. DFT was run at 1 of its 2 tops, and at 0 of rival paths.", "highest_top": {"energy_above_the_free_gas_eV": {"r²SCAN+rVV10": 2.36, "rev-vdW-DF2": 2.48, "PBE0-D3(BJ)": 2.27, "r²SCAN": 2.63}, "r²SCAN+rVV10": {"it_is": "a converged saddle", "zero-point_energy_above_the_free_gas's_eV": 0.17, "gas's_wavenumbers_per_cm": [310, 450, 520, 530, 610, 1180, 1670, 1680, 3490, 3610, 3630], "gas's_bonds_Å": [1.01, 1.011, 1.013], "nearest_contacts_Å": "N···H 1.78, H···H 1.78, H···H 1.83, H···H 1.87, N···H 2.08, H···H 2.10", "gas's_Bader_charge": 0.01, "from_its_centre_to_the_untouched_film's_nearest_atom_Å": 1.48, "film's_largest_move_Å": "H 0.84", "film's_strain_energy_eV": 0.66, "film's_bonds_changed": "none", "gas's_atoms_from_its_centre_Å": "N 0.00 -0.04 0.06; H -0.91 0.37 -0.13; H 0.66 0.72 0.14; H 0.25 -0.49 -0.81", "film's_atoms_within_4_Å_of_that_centre": "H -0.44 -1.72 0.47; H -0.64 1.35 1.39; H 0.25 -0.72 2.01; H 1.75 -1.33 -0.33; C 0.14 1.95 -1.54; C -0.85 2.26 0.86; C -0.67 2.47 -0.45; C 0.15 -2.61 0.50; C 1.32 -2.32 -0.47; H -0.16 -1.85 -2.02; H -1.91 0.50 -1.97; C 0.02 1.12 -2.57; C -1.22 0.31 -2.80; C 0.79 -1.45 2.61; H -1.06 -0.77 -2.84; H -0.95 0.68 2.92; C 0.61 -2.59 -1.80; H -1.68 -2.24 1.95; C 0.38 -2.82 1.97; H 2.14 2.63 -1.16; H 2.83 -1.28 1.82; C 1.24 2.96 -1.71; H 2.29 0.00 2.87; C 2.24 -1.08 2.72; H 2.14 -3.02 -0.42; H -1.76 -3.28 -0.32; H 2.03 0.78 -3.05; C -0.77 -3.70 -0.09; H 0.94 3.20 2.12; C 1.23 1.37 -3.51; H 1.27 -2.69 -2.66"}}, "barrier_to_diffusion_eV": {"r²SCAN+rVV10": 2.84, "rev-vdW-DF2": 2.93, "PBE0-D3(BJ)": 2.68, "r²SCAN": 2.85}, "the_step_across_that_top_in_r²SCAN+rVV10": {"gas's_move_Å": 6.6, "film's_largest_move_Å": 0.2, "smallest_ring_found_that_the_gas_passes_through": "C₂₆", "top_above_the_minima_on_its_two_sides,_at_the_relaxations'_settings_eV": [2.88, 2.32]}}, "cell 4": {"search": "The potential tried 71 windows and relaxed 48 hops among 35 sites, in 39,468 force calls. The path repeats after 14.4 Å. DFT was run at 2 of its 5 tops, and at 0 of rival paths.", "highest_top": {"energy_above_the_free_gas_eV": {"r²SCAN+rVV10": 1.53, "rev-vdW-DF2": 1.63, "PBE0-D3(BJ)": 1.51, "r²SCAN": 1.81}, "r²SCAN+rVV10": {"it_is": "a converged saddle", "zero-point_energy_above_the_free_gas's_eV": 0.12, "gas's_wavenumbers_per_cm": [270, 320, 360, 410, 480, 1110, 1620, 1630, 3480, 3580, 3650], "gas's_bonds_Å": [1.008, 1.014, 1.015], "nearest_contacts_Å": "H···H 1.68, N···H 1.97, H···C 2.12, H···C 2.17, H···H 2.18, N···H 2.19", "gas's_Bader_charge": 0.01, "from_its_centre_to_the_untouched_film's_nearest_atom_Å": 1.45, "film's_largest_move_Å": "H 0.97", "film's_strain_energy_eV": 0.83, "film's_bonds_changed": "none", "gas's_atoms_from_its_centre_Å": "N -0.01 0.07 -0.01; H -0.52 -0.51 -0.66; H 0.96 -0.16 -0.16; H -0.24 -0.26 0.93", "film's_atoms_within_4_Å_of_that_centre": "H 0.72 1.73 0.75; H -1.81 1.22 0.46; H -1.50 -1.80 -0.21; H 0.71 1.84 -1.30; C -1.43 -2.02 0.84; C 1.70 1.70 1.18; C 0.85 -1.74 -2.10; C 1.56 1.49 -1.89; H 1.80 -1.55 -1.60; C 0.29 -0.74 -2.79; C 2.64 0.93 -1.01; C 2.74 1.30 0.40; H -0.51 1.41 2.73; C -2.16 -1.40 1.79; H -2.27 -0.13 -2.16; C -2.11 2.21 0.80; C 1.12 0.55 -3.02; H -2.85 -0.58 1.66; C -0.56 -3.02 1.44; H -0.31 3.26 0.94; H -0.58 -3.12 -1.34; H 1.84 -0.15 3.02; C -1.18 3.08 1.58; C 0.33 -3.12 -1.95; C 1.91 2.02 2.64; C -0.92 -0.91 -3.64; C -0.59 2.50 2.89; H 1.99 2.38 -2.39; C 3.61 0.12 -1.57; H 0.57 1.14 -3.76; H -3.76 -0.91 -0.90; C -2.29 -0.37 -3.24"}}, "barrier_to_diffusion_eV": {"r²SCAN+rVV10": 1.64, "rev-vdW-DF2": 1.65, "PBE0-D3(BJ)": 1.59, "r²SCAN": 1.61}, "the_step_across_that_top_in_r²SCAN+rVV10": {"gas's_move_Å": 8.4, "film's_largest_move_Å": 0.2, "smallest_ring_found_that_the_gas_passes_through": "C₂₁", "larger_ring_found_around_the_gas_at_the_top": "C₂₇", "top_above_the_minima_on_its_two_sides,_at_the_relaxations'_settings_eV": [1.65, 1.56]}}, "cell 5": {"search": "The potential tried 71 windows and relaxed 15 hops among 31 sites, in 18,512 force calls. The path repeats after 10.6 Å. DFT was run at 2 of its 3 tops, and at 1 of rival paths.", "highest_top": {"energy_above_the_free_gas_eV": {"r²SCAN+rVV10": 1.3, "rev-vdW-DF2": 1.42, "PBE0-D3(BJ)": 1.27, "r²SCAN": 1.57}, "r²SCAN+rVV10": {"it_is": "a converged saddle", "zero-point_energy_above_the_free_gas's_eV": 0.1, "gas's_wavenumbers_per_cm": [180, 210, 270, 390, 580, 1020, 1620, 1650, 3460, 3560, 3670], "gas's_bonds_Å": [1.005, 1.017, 1.018], "nearest_contacts_Å": "H···H 1.65, H···C 1.93, N···H 2.00, H···H 2.16, H···C 2.21, H···H 2.28", "gas's_Bader_charge": 0.0, "from_its_centre_to_the_untouched_film's_nearest_atom_Å": 1.25, "film's_largest_move_Å": "H 0.86", "film's_strain_energy_eV": 0.74, "film's_bonds_changed": "none", "gas's_atoms_from_its_centre_Å": "N 0.07 0.00 0.00; H -0.33 0.78 0.53; H -0.25 0.11 -0.96; H -0.33 -0.85 0.38", "film's_atoms_within_4_Å_of_that_centre": "H 1.54 1.17 -0.66; H -0.95 -1.65 -0.93; C 1.09 1.99 -1.21; H -0.33 -0.71 2.54; H 1.88 1.05 1.61; C -1.05 -1.39 2.08; C -0.53 -2.52 -1.40; C 1.29 1.87 2.01; H -1.97 1.16 2.06; C 0.73 2.99 -0.39; C -2.31 -0.95 1.87; C -0.59 -2.66 1.62; H 1.78 0.77 -2.70; C 0.91 2.99 1.12; C 1.19 1.70 -2.69; H -3.47 0.93 0.02; C -0.25 -2.39 -2.72; H -1.18 3.34 0.84; C -2.69 0.41 2.43; C -0.29 -1.18 -3.52; H -0.83 2.81 2.42; C 0.59 -3.22 1.97; H 2.83 -1.55 2.08; C -0.45 3.46 1.64; C -1.46 -3.53 0.76; H 0.86 -1.74 3.40; C -0.66 -3.82 -0.60; C -1.54 -0.35 -3.63"}}, "barrier_to_diffusion_eV": {"r²SCAN+rVV10": 1.88, "rev-vdW-DF2": 1.97, "PBE0-D3(BJ)": 1.78, "r²SCAN": 1.88}, "the_step_across_that_top_in_r²SCAN+rVV10": {"gas's_move_Å": 5.0, "film's_largest_move_Å": 0.3, "smallest_ring_found_that_the_gas_passes_through": "C₂₁", "top_above_the_minima_on_its_two_sides,_at_the_relaxations'_settings_eV": [1.26, 1.91]}}}, "notes_on_the_results": {"doubts": ["The gas broke up or bonded to the film in 48 of the learned potential's 930 relaxations to a site. Those runs are left out. Many starts force it into tight places, so that share isn't a likelihood. Such a reaction could hold it more tightly, or carry it through in another form. A path also has to go round any hop in which it reacts, which can make the barrier far higher."]}, "run_times": ["r²SCAN+rVV10 relaxation and vibrations of the free gas, in VASP (4 atoms): 650 s on 16 vCPUs (Intel Xeon).", "single points in r²SCAN+rVV10, then rev-vdW-DF2, then r²SCAN, then PBE0-D3(BJ), in VASP, 16 runs (4 to 154 atoms): 165 to 1,266 s each on 16 vCPUs (AMD EPYC, Intel Xeon).", "r²SCAN+rVV10 relaxation of the film alone, in VASP, 9 runs (150 atoms): 154 to 401 s each on 16 vCPUs (AMD EPYC, Intel Xeon).", "the search for sites and paths with the learned potential PET-MAD-S 1.6, 5 runs (154 atoms): 4,443 to 10,320 s each on 16 vCPUs (AMD EPYC).", "r²SCAN+rVV10 relaxation of the gas at a site, in VASP, 11 runs (154 atoms): 115 to 229 s each on 16 vCPUs (AMD EPYC, Intel Xeon).", "r²SCAN+rVV10 search for the saddle at a top, in VASP, 15 runs (154 atoms): 291 to 543 s each on 16 vCPUs (AMD EPYC, Intel Xeon).", "r²SCAN+rVV10 relaxations from both sides of the highest top, in VASP, 5 runs (154 atoms): 1,248 to 1,990 s each on 16 vCPUs (AMD EPYC, Intel Xeon).", "single points in r²SCAN+rVV10, in VASP, 10 runs (150 atoms): 175 to 355 s each on 16 vCPUs (AMD EPYC, Intel Xeon).", "r²SCAN+rVV10 vibrations of the gas in the held film, in VASP, 10 runs (154 atoms): 762 to 1,151 s each on 16 vCPUs (AMD EPYC, Intel Xeon)."]}